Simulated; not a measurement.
{"formula": "Sr2Ni4SnSb3", "space_group": "P-4m2", "property": "electric field gradients and quadrupole couplings", "method": {"name": "r²SCAN", "program": "our DFT code", "known_error": "In our tests on 74 crystals, 83 quadrupole couplings of various elements lay typically 10% from the measured ones, and within 25% four times in five, though small ones can be far off."}, "notes": ["The gradients are for atoms at rest. Vzz is the tensor's principal value of largest size. A coupling is the size of eQVzz/h, for the isotope's tabulated quadrupole moment Q (Stone, IAEA, INDC(NDS)-0833, 2021). A site's number counts its element's sites in the structure's order.", "Spin–orbit coupling is left out, which can move the gradients at and beside Sn and Sb. In our tests it moved some heavy elements' by next to nothing, and Bi's in Bi₂Se₃ by over half."], "caution": "Some of these results are doubtful; see the notes after them.", "structure": {"cell": {"a": 4.464, "c": 10.309}, "sites": [["Sr", "2g", 0, 0.5, 0.2414], ["Ni", "1a", 0, 0, 0], ["Ni", "1b", 0.5, 0.5, 0], ["Ni", "2g", 0, 0.5, 0.6266], ["Sn", "1c", 0.5, 0.5, 0.5], ["Sb", "1d", 0, 0, 0.5], ["Sb", "2g", 0, 0.5, 0.8761]], "relaxed_in": "r²SCAN", "starting_structure": "a calculated one from the Alexandria database"}, "values": {"sites": {"Sr": {"Vzz_1e21_V_per_m2": 1.53, "asymmetry": 0.72, "isotope": "87Sr", "quadrupole_coupling_size_MHz": 11.3, "highest_NQR_line_MHz": 1.8}, "Ni1": {"Vzz_1e21_V_per_m2": 0.26, "asymmetry": 0.0, "isotope": "61Ni", "quadrupole_coupling_size_MHz": 1.04, "highest_NQR_line_MHz": 0.519}, "Ni2": {"Vzz_1e21_V_per_m2": -0.26, "asymmetry": 0.0, "isotope": "61Ni", "quadrupole_coupling_size_MHz": 1.0, "highest_NQR_line_MHz": 0.501}, "Ni3": {"Vzz_1e21_V_per_m2": -2.42, "asymmetry": 0.09, "isotope": "61Ni", "quadrupole_coupling_size_MHz": 9.48, "highest_NQR_line_MHz": 4.75}, "Sn": {"Vzz_1e21_V_per_m2": -18.2, "asymmetry": 0.0}, "Sb1": {"Vzz_1e21_V_per_m2": -18.7, "asymmetry": 0.0, "Vzz_axis": "along c", "isotope": "121Sb", "quadrupole_coupling_size_MHz": 246, "highest_NQR_line_MHz": 73.8}, "Sb2": {"Vzz_1e21_V_per_m2": 2.47, "asymmetry": 0.48, "Vzz_axis": "along c (towards a neighbouring Ni)", "isotope": "121Sb", "quadrupole_coupling_size_MHz": 32.5, "highest_NQR_line_MHz": 9.35}}}, "ground_state": {"method": "r²SCAN", "program": "our DFT code", "energy_above_hull_meV_per_atom": 23, "magnetic_order": "none"}, "notes_on_the_results": {"notes": ["By Löwdin's projections, Sb1's p orbital along the axis of Vzz holds 1.32 electrons, and the two across it 1.09 each on average; Sb2's p orbital along the axis of Vzz holds 1.23 electrons, and the two across it 1.26 each on average. These counts move charge from anions to cations, so they compare only between sites with like neighbours, and to about 0.03 electron. In our tests such counts followed large changes of a gradient, but not always those of about 10%.", "The gradient at Ni1, Ni2 and Ni3 is less sure than the known error says. In our repeats of gradients over 0.3 × 10²¹ V/m² that passed our other checks, our DFT code's and VASP's sizes differed by over a quarter at 17 of 48 sites of Ni and 12 of 44 of Ir, against 4% of all others.", "At Sr, Ni1, Ni2, Ni3 and Sn, a coarser mesh of k-points may change the gradient by up to a quarter, or by 0.04 × 10²¹ V/m² where it is small."]}, "run_times": {"this_property": ["Our DFT code, r²SCAN single point with electric field gradients, 2 runs (10 atoms): 21 s (968 k-points) and 37 s (1,960 k-points) on 16 vCPUs (AMD EPYC).", "Our DFT code, r²SCAN single point (10 atoms, 432 k-points): 54 s on 4 vCPUs (AMD EPYC).", "Together these used 19 vCPU-minutes."]}}